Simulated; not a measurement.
{"formula": "GeSiO4", "space_group": "P3_121", "property": "band gap", "method": {"name": "HSE06, without phonons or spin–orbit coupling, but for the values that name the coupling", "program": "dft"}, "structure": {"cell": {"a": 4.95, "c": 11.063}, "sites": [["Ge", "3a", 0.4577, 0, "1/3"], ["Si", "3b", 0.4588, 0, "5/6"], ["O", "6c", 0.1063, 0.7015, 0.2791], ["O", "6c", 0.1254, 0.7195, 0.7867]], "relaxed_in": "r²SCAN", "starting_structure": "an ordered model of a disordered alloy, made by putting other elements into a structure from the Materials Project or the Crystallography Open Database and relaxing it with the learned potential PET-OMat"}, "values": {"band_gap_eV": 6.51, "gap_type": "indirect", "valence_top_at": "K", "conduction_bottom_at": "Γ", "least_direct_gap_eV": 6.61, "least_direct_gap_at": "Γ", "band_gap_with_spin_orbit_eV": 6.51}, "ground_state": {"method": "r²SCAN", "program": "dft", "energy_above_hull_meV_per_atom": 41, "band_gap_eV": 5.27, "magnetic_order": "none"}, "notes_on_the_results": {"notes": ["Spin–orbit coupling doesn't change the gap in r²SCAN on this structure, and so is taken not to change HSE06's."], "on_the_method": {"known_error": "In our tests on 19 crystals other than halides to which it gave over 6 eV, HSE06 missed the measured gap, mostly an edge of absorption, by 0.65 eV on average, and was usually too narrow."}}, "run_times": {"this_property": ["HSE06 single point with band energies (18 atoms, 36 k-points, bands at 4 k-points): 24 s on 16 vCPUs (AMD EPYC).", "r²SCAN+SOC single point with band energies (18 atoms, 50 k-points, with a search for the band edges over many further k-points): 32 s on 16 vCPUs (AMD EPYC).", "Together these used 15 vCPU-minutes.", "Of these, the runs added for a study of the band edges with spin–orbit coupling (methods run: r²SCAN+SOC) used 8.5 vCPU-minutes.", "A calculation may also rest on runs that weren't added for it."]}}